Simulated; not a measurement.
{"molecule": "Si(OH)2(OMe)2", "what": "The cross section and rate for the ionisation of dihydroxydimethoxysilane by electrons, with its polarisability, in the gas", "formula": "C2H8O4Si", "ligands": {"OH": "hydroxo", "OMe": "methoxo"}, "about": "Each species is calculated as one molecule in vacuum, in its lowest form found. Molecules are chosen to fill series, and some have never been made.", "series": ["The ions of Si(OMe)2X2, in the gas", "The ions of Si(OH)2X2, in the gas", "The ions of Si(OH)ₙ(OMe)2, in the gas", "The ions of Si(OH)₄₋ₙ(OMe)ₙ, in the gas", "The ions of Si(OH)2(OMe)ₙ, in the gas"], "method": {"structure": "The lowest form found of the neutral, a singlet, from starts that the learned potential OrbMol-v2 proposed. It was relaxed in ωB97X-D3(BJ), in PySCF.", "cross_section": "The binary-encounter-Bethe (BEB) model of Kim and Rudd (Phys. Rev. A 50, 3954), a formula with no fitted constant, on the binding and kinetic energies of Hartree–Fock orbitals from PySCF 2.15.1. Those are in def2-TZVP. The level with the largest share (97%) of the orbital that ωB97X-D3(BJ)'s ion lacks is moved to ωB97M-V's vertical ionisation energy, as is any that lies above that, and the others keep Hartree–Fock's energies, which are often too deep. The rates depend strongly on those levels, so they're rougher than the peak. It's the total over all the ions that a collision gives, but leaves out excitation followed by autoionisation. Orbitals of like energies are listed together. Atoms beyond Ne have that basis uncontracted, and SBKJC core potentials, after Huo and Kim (Chem. Phys. Lett. 319, 576). Ionisation from those cores is left out.", "on_G₀W₀'s_levels": "The same sum, on ωB97X-D3(BJ)'s orbitals in that basis, with their binding energies from PySCF's G₀W₀ (density-fitted, by analytic continuation), and with no level moved. Each estimates a band of the photoelectron spectrum, without spin–orbit coupling, though beyond about 20 eV a real band often breaks up into satellites. Levels that DFT puts deeper than 40 eV only keep DFT's energies, and are marked so. A level's make-up is Löwdin's, in the free atoms' orbitals.", "dipole_and_polarisability": "ωB97M-V without its VV10 term, in PySCF, with all electrons in x2c-TZVPPall and diffuse functions. The polarisability is the electronic part alone, from the dipole in small static fields."}, "checks_against_measurements": ["On 13 measured peak cross sections of main-group molecules (etchants, CO2 and halides of Si, Ga, Ge and Sn), BEB on Hartree–Fock's levels is off by a mean of 1.54 Å² (20.6%), and it misses the limits that were set beforehand (20% in values, 50% in their differences, and 85% of those with the right sign). Its mean signed error is -9.8%, and its largest is 3.71 Å². Its differences between related molecules are 38% off, and 10 of the 11 that are clearly not zero have the right sign. On those 13, BEB on G₀W₀'s levels is off by 22.7%, and misses the limits too. On 7 more (alcohols, oxides of nitrogen and C2H2), which are too few to judge, the two are off by 12.5% and 20.6%, or 16.1% and 19.5% with a rough value for SiMe4.", "The rates, and the cross sections away from the peak, aren't checked.", "On 240 measured photoelectron bands up to 20 eV, of 50 small closed-shell molecules with no metal (matched in order), G₀W₀ is off by a mean of 0.24 eV (1.6%) and at most 1.0 eV, which passes the limit of 3% that was set beforehand. On 58 measured first bands of closed shells, many with heavy atoms, G₀W₀ is off by a mean of 0.15 eV (1.3%) and at most 0.5 eV, which passes the limit of 3% that was set beforehand. Radicals' aren't checked.", "On 16 measured polarisabilities (of hydrides, halides, three metallocenes and OsO4), ωB97M-V is off by a mean of 0.31 Å³ (3.6%), which passes the limit of 6% that was set beforehand, as do its trends. It had no case like this one, so this counts as unchecked."], "vertical_ionisation_energy_eV": {"ωB97M-V": 10.69, "PBE0-D3(BJ)": 10.24, "r²SCAN-D4": 9.84, "B2GP-PLYP-D3(BJ)": 10.66, "CCSD(T)": 10.96}, "Hartree–Fock_orbitals_[binding_eV,kinetic_eV,electrons]": [[12.4, 53.0, 2, "moved to the ionisation energy"], [12.5, 53.2, 2], [13.0, 50.3, 4], [14.2, 56.5, 4], [15.2, 57.1, 4], [16.3, 42.4, 2], [17.0, 39.8, 6], [18.0, 43.6, 2], [18.5, 45.6, 2], [19.3, 48.9, 2], [20.7, 44.3, 2], [25.2, 41.3, 4], [36.3, 71.9, 6], [37.5, 64.6, 2], [306.9, 436.0, 4], [559.2, 794.4, 8]], "BEB_cross_section_Å²": {"12 eV": 0.107, "15 eV": 0.771, "20 eV": 3.15, "30 eV": 7.71, "50 eV": 12.2, "70 eV": 13.6, "100 eV": 13.9, "200 eV": 11.7, "500 eV": 7.22, "1000 eV": 4.46}, "its_peak": {"eV": 90, "Å²": 13.9}, "BEB_rate_coefficient_for_Maxwellian_electrons_m³_per_s": {"kT = 2 eV": {"value": 1.2e-16, "with_the_methods'_highest_and_lowest_ionisation_energies": [1.1e-16, 1.6e-16]}, "kT = 3 eV": {"value": 1.3e-15, "with_the_methods'_highest_and_lowest_ionisation_energies": [1.3e-15, 1.5e-15]}, "kT = 5 eV": {"value": 1.1e-14, "with_the_methods'_highest_and_lowest_ionisation_energies": [1.1e-14, 1.2e-14]}, "kT = 10 eV": {"value": 7.4e-14, "with_the_methods'_highest_and_lowest_ionisation_energies": [7.3e-14, 7.7e-14]}}, "on_G₀W₀'s_levels": {"G₀W₀_levels_[binding_eV,kinetic_eV,electrons,make-up]": [[11.2, 57.6, 4, "75% O 2p"], [11.9, 55.0, 4, "67% O 2p"], [12.8, 56.5, 4, "84% O 2p"], [13.6, 61.1, 2, "84% O 2p"], [13.9, 55.0, 2, "81% O 2p"], [15.2, 39.9, 2, "43% C 2p, 31% O 2p"], [15.7, 37.4, 6, "41% C 2p, 33% O 2p"], [16.6, 44.2, 2, "50% O 2p, 27% C 2p"], [17.2, 46.1, 2, "54% O 2p, 21% C 2p"], [18.0, 49.9, 2, "71% O 2p"], [19.3, 44.8, 2, "61% O 2p"], [22.7, 43.0, 4, "38% C 2s, 29% H 1s"], [31.2, 72.4, 6, "70% O 2s"], [32.3, 63.9, 2, "64% O 2s"], [280.8, 435.6, 4, "99% C 1s", "DFT's"], [522.8, 793.8, 8, "100% O 1s", "DFT's"]], "BEB_cross_section_Å²": {"12 eV": 0.126, "15 eV": 1.27, "20 eV": 4.33, "30 eV": 9.41, "50 eV": 14.2, "70 eV": 15.7, "100 eV": 15.8, "200 eV": 13.2, "500 eV": 8.02, "1000 eV": 4.93}, "its_peak": {"eV": 86, "Å²": 15.9}, "BEB_rate_coefficient_for_Maxwellian_electrons_m³_per_s": {"kT = 2 eV": 1.8e-16, "kT = 3 eV": 1.9e-15, "kT = 5 eV": 1.5e-14, "kT = 10 eV": 9.2e-14}, "agreement": "Its first level, at 11.11 eV, is 4% above ωB97M-V's vertical ionisation energy. Its peak is 14% above that on Hartree–Fock's levels, and its rate at kT = 3 eV is 43% above theirs."}, "in_ωB97M-V": {"dipole_moment_D": 0.24, "mean_polarisability_Å³": 9.51}, "atoms_in_ωB97X-D3(BJ)_Å": "Si 0.000 0.000 0.000; O 1.549 0.342 0.406; H 1.917 -0.154 1.143; O -0.560 1.278 -0.856; H -0.277 2.150 -0.564; C 0.266 -1.354 -2.295; O -0.182 -1.309 -0.949; H 1.363 -1.253 -2.352; H -0.021 -2.327 -2.721; H -0.195 -0.551 -2.894; C -2.149 -0.761 1.397; O -0.806 -0.298 1.382; H -2.454 -0.894 2.446; H -2.826 -0.030 0.923; H -2.242 -1.725 0.871", "run_times": ["ωB97X-D3(BJ) relaxations of a neutral species, with its vibrations, and its single points in four functionals and with spin–orbit coupling, and its ions at that structure, its Hartree–Fock orbitals and its dipole in small fields, in PySCF (15 atoms): 479 s on 8 vCPUs (AMD EPYC).", "ωB97X-D3(BJ) single points of a neutral and its cation, with the neutral's Hartree–Fock orbitals and G0W0 levels, in PySCF (15 atoms): 78 s on 4 vCPUs (Intel Xeon)."]}